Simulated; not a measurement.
{"formula": "Mg3Pt12Cu", "space_group": "P4/mmm", "property": "orbital make-up of the electronic states", "method": {"name": "r²SCAN, with Löwdin's projections of the states", "program": "our DFT code", "known_error": "In our tests on 61 crystals, our DFT code and VASP agreed within 0.05 eV on a centre and 1 point on a share nine times in ten, but another choice of orbitals often changes a share by 10 to 60% of itself, and typically moves a centre by 0.1 eV, or by 0.3 for an early metal's d and 0.7 for a metal's p."}, "notes": ["Our DFT code projects the states on free atoms' orbitals, made orthogonal by Löwdin's method, and our own script averages over energy, so counts and shares are approximate.", "A shell's centre is the mean energy of the middle 80% of its filled states, over all its element's atoms, and its marks are the means around their 10% and 90% points. Its count includes its share of the bonds, so a formally empty shell has one too.", "Energies are from the Fermi level, and states are counted down to −12 eV. A shell may have gaps between its marks, so its centre is a mean and needn't be a level. Weight in a distant band can pull a mark far out, and the centre too.", "Densities of states are of both spins, and are converged to about 5%, except beside narrow peaks and in dips. Those at the Fermi level are averaged over about 0.1 eV, so beside a steep edge they take in its tail.", "The rest of the states lies in shells that aren't named, such as most elements' outer s, or in no orbital, as between the atoms. Most metals' empty p shells aren't projected on, so their neighbours' counts and shares take in part of that weight.", "These states are calculated without spin–orbit coupling, which would split Pt 5d."], "structure": {"cell": {"a": 3.913, "c": 15.662}, "sites": [["Mg", "1a", 0, 0, 0], ["Mg", "2g", 0, 0, 0.2519], ["Pt", "1c", 0.5, 0.5, 0], ["Pt", "1d", 0.5, 0.5, 0.5], ["Pt", "2h", 0.5, 0.5, 0.2521], ["Pt", "4i", 0, 0.5, 0.1258], ["Pt", "4i", 0, 0.5, 0.3783], ["Cu", "1b", 0, 0, 0.5]], "relaxed_in": "r²SCAN", "starting_structure": "a calculated one from the Alexandria database"}, "values": {"filled_shells": {"Pt 5d": {"electrons_per_atom": 9.1, "centre_eV": -3.38, "lower_mark_eV": -5.8, "upper_mark_eV": -1.1}, "Cu 3d": {"electrons_per_atom": 9.7, "centre_eV": -2.42, "lower_mark_eV": -4.3, "upper_mark_eV": -1.1}}, "states_at_the_fermi_level_per_eV_per_atom": 0.84, "mean_states_per_eV_per_atom_in_ranges_from_the_fermi_level": {"−1.5 to 0 eV": 0.96, "−0.3 to 0 eV": 0.69, "0 to 0.3 eV": 0.9, "0 to 1.5 eV": 0.38}, "shares_at_the_fermi_level_percent": {"Pt 5d": 77, "Cu 3d": 2, "the rest": 21}, "states_at_the_fermi_level_per_eV_per_atom_of_its_element": {"Pt 5d": 0.86, "Cu 3d": 0.27}}, "ground_state": {"method": "r²SCAN", "program": "our DFT code", "energy_above_hull_meV_per_atom": 0, "magnetic_order": "none"}, "notes_on_the_results": {"notes": ["Within 1.5 eV of the Fermi level the density of states, per eV and atom and averaged over about 0.1 eV, is highest (1.50) at −1.20 eV. Within 1.5 eV of the Fermi level it is lowest (0.10) at +1.35 eV."]}, "run_times": {"this_property": ["Our DFT code, r²SCAN single point with density of states (16 atoms, 243 k-points, 1,445-point k-mesh for the density of states): 47 s on 16 vCPUs (Intel Xeon)."]}}